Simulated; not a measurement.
{"formula": "RbC8", "space_group": "Fddd", "property": "relaxed structure and ground state", "method": {"name": "r²SCAN+rVV10", "program": "dft", "in_general": "The crystal is relaxed with density functional theory in a plane-wave PAW code, using r²SCAN+rVV10, with spin. That is r²SCAN, a meta-GGA functional, with the nonlocal rVV10 term for dispersion forces. DFT starts from a learned potential's guess (PET-MAD or PET-OMat) where that lies near the starting structure, and from the starting structure too where the guess goes far. A few collinear magnetic orders are tried wherever a moment survives, and the relaxation keeps the starting symmetry unless such an order lowers it. All this is at 0 K, for perfectly ordered crystals, without zero-point energy, spin–orbit coupling or a Hubbard U."}, "values": {"volume_Å3_per_atom": 13.16, "density_g_per_cm3": 2.55, "formation_energy_eV_per_atom": -0.056, "cohesive_energy_eV_per_atom": 7.0, "band_gap_eV": 0.0, "magnetic_order": "none"}, "structure": {"origin_choice": 2, "cell": {"a": 4.946, "b": 8.568, "c": 22.36}, "sites": [["Rb", "8a", 0.125, 0.125, 0.125], ["C", "32h", 0.125, 0.2916, 0], ["C", "32h", 0.1249, 0.2917, 0.5013]], "relaxed_in": "r²SCAN+rVV10", "starting_structure": "a calculated one from the Alexandria database", "before_relaxation": {"space_group": "Fddd", "origin_choice": 2, "cell": {"a": 4.96, "b": 8.593, "c": 22.802}, "sites": [["Rb", "8a", 0.125, 0.125, 0.125], ["C", "32h", 0.125, 0.2916, 0], ["C", "32h", 0.1249, 0.2917, 0.501]]}}, "notes_on_the_results": {"notes": ["Relaxed RbC₈: space group Fddd, 18 atoms in the primitive cell, 13.16 Å³ per atom, 2.55 g/cm³", "Neighbours: Rb has 12 C (8 at 3.14 and 4 at 3.16 Å). C1 has 3 C at 1.43 Å and 2 Rb at 3.14 Å. C2 has 3 C at 1.43 Å and 1 Rb at 3.16 Å.", "Formation energy: −0.056 eV per atom, from bcc Rb (space group Im-3m) and graphite (space group P6_3/mmc).", "Magnetism: no moments survive from a start with parallel spins.", "Band gap (r²SCAN+rVV10): none, so it is a metal. The density of states at the Fermi level, averaged over about 0.1 eV, is 0.19 per eV per atom."]}, "run_times": {"this_calculation": ["The learned potential PET-MAD, first guess at the structure, which DFT may not use (18 atoms): 13 s on 4 vCPUs (AMD EPYC).", "r²SCAN+rVV10 single point (18 atoms, 36 k-points, spin-polarised): 10 s on 4 vCPUs (AMD EPYC).", "r²SCAN+rVV10 single point, 3 runs (18 atoms): from 5 s (160 k-points, light settings) to 8 s (160 k-points, spin-polarised, light settings) on 16 vCPUs (Intel Xeon), summing to 20 s.", "r²SCAN+rVV10 relaxation, 2 runs (18 atoms): 10 s (400 k-points, 5 steps) and 17 s (243 k-points, 7 steps) on 16 vCPUs.", "r²SCAN+rVV10 single point with band energies (18 atoms, 225 k-points, bands at 176 k-points): 9 s on 16 vCPUs (AMD EPYC).", "Together these used 16 vCPU-minutes."]}}